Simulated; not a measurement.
{"formula": "Sr2MgCu4Sn3", "space_group": "P-4m2", "property": "Bader charges", "method": {"name": "r²SCAN, with Bader's analysis of the density", "program": "our DFT code", "known_error": "In our tests on over 100 crystals, our DFT code's and VASP's mean charges of an element differed by 0.01 e in the median, and by about 0.3 e at most, in perchlorates, where our DFT code's match a calculation with all the electrons."}, "notes": ["Sites are numbered by element in the order of the structure's list, and are given only where an element's atoms differ by 0.05 e or more.", "A Bader charge is not an oxidation state: in a salt it's usually smaller, and in an alloy it also counts how the atoms share the space.", "Our own script averages the atoms' charges, and gives any maximum of the density on a bond between two like atoms of a non-metal or metalloid to those atoms.", "Electrons between the atoms, as in an electride, count as an atom's unless the density has a maximum there.", "The values leave out spin–orbit coupling."], "values": {"mean_charges_e": {"Sr": 1.37, "Mg": 1.42, "Cu": -0.66, "Sn": -0.52}, "charges_of_unlike_sites_e": {"Cu1": -0.34, "Cu2": -0.33, "Cu3": -0.98, "Sn1": -0.73, "Sn2": -0.41}, "mean_basin_volumes_Å3": {"Sr": 19.6, "Mg": 8.2, "Cu": 21.1, "Sn": 28.9}}, "structure": {"cell": {"a": 4.512, "c": 10.721}, "sites": [["Sr", "2g", 0, 0.5, 0.2624], ["Mg", "1a", 0, 0, 0], ["Cu", "1c", 0.5, 0.5, 0.5], ["Cu", "1d", 0, 0, 0.5], ["Cu", "2g", 0, 0.5, 0.8678], ["Sn", "1b", 0.5, 0.5, 0], ["Sn", "2g", 0, 0.5, 0.6263]], "relaxed_in": "r²SCAN", "starting_structure": "a calculated one from the Alexandria database"}, "ground_state": {"method": "r²SCAN", "program": "our DFT code", "energy_above_hull_meV_per_atom": 56, "magnetic_order": "none"}, "run_times": {"this_property": ["Our DFT code, r²SCAN single point with Bader charges (10 atoms, 384 k-points): 44 s on 4 vCPUs (AMD EPYC)."]}}